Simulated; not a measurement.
{"material": "amorphous Zr₃₈Ta₃₇Ti₂₅ oxide", "family": "optical oxide films and glasses", "design": {"base": "Ta", "second": "Zr", "second_percent": 38, "third": "Ti", "third_percent": 25, "fourth": null, "fourth_percent": 0}, "nominal_atomic_percent": {"O": 68.6, "Ta": 11.62, "Ti": 7.85, "Zr": 11.93}, "method": "The learned potential PET-MAD-S 1.6 cooled 6 melts of about 102 atoms (starting temperature 3900 to 4500 K) at 86 to 99 K/ps, with its pressure corrected to DFT's, to 45% of their starting temperature, and then to 300 K in a few ps. r²SCAN+rVV10 then relaxed each glass's atoms and volume at 0 K. Springs kept the hot anions from pairing. So fast a quench leaves more disorder than a real glass has, and the composition may really crystallise or unmix. VASP then calculated the cells in r²SCAN+rVV10 at one k-point, without spin. A cell counts as relaxed if no force is over 0.15 eV/Å. A learned potential proposes how the ions follow a strain or a field, and directions in which it slides are pinned. That can leave one cell's modulus a fifth too high. The moduli are Voigt's averages, an upper bound. Neighbours are counted within 1.32 times the cation's usual distance to its three nearest anions, and their means are over the cations. The mean bond length averages each kind of bond's median. The formation energy is from the elements' crystals and molecules, whose runs had their own cutoff and k-meshes, with no correction. The electrons' responses are plain r²SCAN's. The spectrum is of independent electrons on a finer mesh, with the empty bands raised by HSE06's shift. Tauc's line is fitted where α is 30,000 to 200,000 per cm, and no gap is given where it ends well below the cells' lowest transitions. The index is at 633 nm, from ε∞ in a finite field, with that spectrum's dispersion.", "check_against_measurements": {"summary": "Against measurements on dense films and bulk glasses of oxides and oxynitrides, this method's mean error, and its root-mean-square error in a change, were: density 1% low and 5% (45 cases); Young's modulus 18% low and 21% (29 cases); index 1% high and 3% (34 cases); dielectric constant κ 3% low and 37% (76 cases); Tauc gap 13% low and 23% (31 cases, and 1 with no value). Over amorphous materials of all sorts, they were 1% high and 2% for 50 bond lengths, and 1% high and 13% for 53 coordination numbers. No formation energy or thermal conductivity was compared.", "properties": {"density": {"bar": "met", "least_change_taken_as_resolved": "12%"}, "Young's modulus": {"bar": "missed, with an error in a change of 21% (23% among films), against a bar of 11% and 64% for predicting no change", "least_change_taken_as_resolved": "26%"}, "refractive index": {"bar": "missed, with an error in a change of 4.1% among films, against a bar of 3.5% and 19% for predicting no change", "least_change_taken_as_resolved": "7%"}, "dielectric constant κ": {"bar": "missed, with an error in a change of 37% (45% among films), against a bar of 15% and 90% for predicting no change", "least_change_taken_as_resolved": "57%"}, "Tauc gap": {"bar": "missed, with an error in a change of 23%, against a bar of 9% and 39% for predicting no change", "least_change_taken_as_resolved": "26%"}, "mean bond length": {"bar": "missed, with an error in a change of 2.7% among films, against a bar of 2% and 22% for predicting no change", "least_change_taken_as_resolved": "4%"}, "mean coordination number": {"bar": "missed, with an error in a change of 13% (15% among films), against a bar of 10% and 69% for predicting no change", "least_change_taken_as_resolved": "17%"}}}, "known_limit": "In the comparison with measurements, five of nine films with much La or Zr had a calculated κ of 1.6 to 1.8 times the measured one, though two of LaLuO₃ had a third too little. So a rise in κ that comes from adding either may not be real.", "density_g_per_cm3": {"mean": 6.11, "standard_error": 0.07, "cells": 6}, "youngs_modulus_gpa": {"mean": 110.206, "standard_error": 5.331, "cells": 6}, "refractive_index": {"mean": 2.214, "standard_error": 0.015, "cells": 4}, "static_dielectric_constant": {"mean": 22.651, "standard_error": 0.707, "cells": 4}, "tauc_gap_ev": {"mean": 4.396, "standard_error": 0.075, "cells": 4}, "mean_coordination": {"mean": 6.031, "standard_error": 0.063, "cells": 6}, "mean_bond_length_angstrom": {"mean": 2.035, "standard_error": 0.005, "cells": 6}, "formation_energy_ev_per_atom": {"mean": -3.311, "standard_error": 0.006, "cells": 6}, "reuss_lower_bound_on_youngs_modulus_gpa": 97.022, "neighbours": {"O": {"Ta": {"number": 1.014, "median_distance_angstrom": 1.981}, "Ti": {"number": 0.619, "median_distance_angstrom": 1.927}, "Zr": {"number": 1.124, "median_distance_angstrom": 2.143}}, "Ta": {"O": {"number": 5.917, "median_distance_angstrom": 1.981}}, "Ti": {"O": {"number": 5.417, "median_distance_angstrom": 1.927}}, "Zr": {"O": {"number": 6.556, "median_distance_angstrom": 2.143}}}, "spectrum": {"note": "Near and below the gap it includes the defect states that so fast a quench leaves.", "photon_energy_ev": [3.4, 3.9, 4.4, 4.9, 5.4, 5.9, 6.4, 6.9, 7.4], "epsilon_2": [0.0, 0.0, 0.049, 0.625, 2.236, 3.748, 4.879, 5.651, 5.851]}, "notes_on_the_results": {"remarks": ["HSE06's highest filled and lowest empty levels at Γ, which may be a defect's, lie 4.19, 3.99, 4.53, 4.41 eV apart in the cells. It puts the six levels on each side of the gap 1.19 eV further apart, on average, than r²SCAN does.", "Tauc's line is fitted to the cells' mean r²SCAN spectrum of independent electrons, raised by that much, where α is 30,000 to 200,000 cm⁻¹. α first reaches 10,000 cm⁻¹ at 4.55 eV and 100,000 cm⁻¹ at 5.10 eV.", "The cells' own indices are 2.195, 2.254, 2.219, 2.186, and those cells' mean density is 6.187 g/cm³."]}, "run_times": ["melt and quench on the learned potential PET-MAD-S 1.6 (with VASP's single points, to correct its pressure), 6 runs (102 atoms): 5,231 to 7,904 s each on 4 vCPUs (AMD EPYC).", "r²SCAN+rVV10 relaxation in VASP, 6 runs (102 atoms): 543 to 1,970 s each on 16 vCPUs (AMD EPYC).", "r²SCAN response to a field in VASP, 4 runs (102 atoms): 1,443 to 5,593 s each on 16 vCPUs (AMD EPYC, Intel Xeon).", "r²SCAN+rVV10 force constants in VASP, 4 runs (102 atoms): 660 to 1,249 s each on 16 vCPUs (AMD EPYC, Intel Xeon).", "r²SCAN+rVV10 elastic constants in VASP, 6 runs (102 atoms): 959 to 1,527 s each on 16 vCPUs (AMD EPYC, Intel Xeon).", "HSE06 levels in VASP, 4 runs (102 atoms): 299 to 388 s each on 16 vCPUs (AMD EPYC).", "r²SCAN optical spectrum in VASP, 4 runs (102 atoms): 785 to 1,965 s each on 16 vCPUs (AMD EPYC).", "r²SCAN response to a field in VASP (again, by damped steps, as the Born charges had missed their sum rule) (102 atoms): 1,850 s on 16 vCPUs (Intel Xeon)."]}